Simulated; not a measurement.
{"formula": "MgV4O10", "space_group": "Pm", "property": "orbital make-up of the electronic states", "method": {"name": "r²SCAN+U (U = 1 eV on V), with Löwdin's projections of the states", "program": "our DFT code", "known_error": "In our tests on eleven compounds of Cr to Ni, VASP's U, which acts on other orbitals than our DFT code's, gave the d states 1 to 9 points more of the valence edge, in one made the lowest empty state another band's, and moved the d states' centre up by up to 0.4 eV and the anion's p down by up to 0.6 in the five where those were compared, while another choice of orbitals often changes a share by 10 to 60% of itself."}, "notes": ["Our DFT code projects the states on free atoms' orbitals, made orthogonal by Löwdin's method, and our own script averages over energy, so counts and shares are approximate.", "A shell's centre is the mean energy of the middle 80% of its filled states, over all its element's atoms, and its marks are the means around their 10% and 90% points. Its count includes its share of the bonds, so a formally empty shell has one too.", "What a shell has below the lowest energy that is counted, as in the 2s bands of N, O and F, is left out, so its count can be short.", "Energies are from the valence-band top, and states are counted down to −12 eV. A shell may have gaps between its marks, so its centre is a mean and needn't be a level. Weight in a distant band can pull a mark far out, and the centre too.", "The U lowers the filled states of the shell that it acts on and raises the empty ones, so these figures depend on its size.", "The shares of the highest filled and the lowest empty state are means over any states that are degenerate with them. Those within 0.3 eV can differ, since a flatter band nearby can outweigh that state.", "The rest of the states lies in shells that aren't named, such as most elements' outer s, or in no orbital, as between the atoms. Most metals' empty p shells aren't projected on, so their neighbours' counts and shares take in part of that weight.", "The remaining notes are on the crystal's structure and ground state.", "r²SCAN+U can choose the wrong magnetic order, or give one to a crystal that really has none.", "A U can give moments to a compound with one d electron that really has none, as it does the metal SrVO₃, and VO₂, whose ions really pair."], "caution": "The crystal's structure or ground state is in some doubt; see the notes after the results.", "structure": {"cell": {"a": 6.23, "b": 3.655, "c": 7.744, "beta": 91.2}, "sites": [["Mg", "1a", 0, 0, 0], ["V", "1a", 0.1381, 0, 0.3646], ["V", "1a", 0.5628, 0, 0.1705], ["V", "1b", 0.0876, 0.5, 0.6712], ["V", "1b", 0.5373, 0.5, 0.5089], ["O", "1a", 0.0879, 0, 0.6105], ["O", "1a", 0.2874, 0, 0.1353], ["O", "1a", 0.4917, 0, 0.4409], ["O", "1a", 0.6699, 0, 0.9809], ["O", "1a", 0.9048, 0, 0.2538], ["O", "1b", 0.0352, 0.5, 0.8873], ["O", "1b", 0.196, 0.5, 0.4131], ["O", "1b", 0.3989, 0.5, 0.694], ["O", "1b", 0.5856, 0.5, 0.2411], ["O", "1b", 0.7898, 0.5, 0.5773]], "relaxed_in": "r²SCAN+U (U = 1 eV on V)", "starting_structure": "a calculated one from the Materials Project"}, "values": {"filled_shells": {"V 3d": {"electrons_per_atom": 2.9, "centre_eV": -4.43, "lower_mark_eV": -6.3, "upper_mark_eV": -0.8}, "O 2p": {"electrons_per_atom": 4.8, "centre_eV": -4.06, "lower_mark_eV": -6.1, "upper_mark_eV": -2.1}}, "shares_within_0.3_eV_of_the_valence_band_top_percent": {"V 3d": 74, "O 2p": 24, "the rest": 2}, "shares_within_0.3_eV_of_the_conduction_band_bottom_percent": {"V 3d": 78, "O 2p": 19, "the rest": 3}, "shares_of_the_highest_filled_state_percent": {"V 3d": 70, "O 2p": 28, "the rest": 2}, "shares_of_the_lowest_empty_state_percent": {"V 3d": 80, "O 2p": 16, "the rest": 3}}, "ground_state": {"method": "r²SCAN+U", "program": "our DFT code", "energy_above_hull_meV_per_atom": 60, "magnetic_order": "antiferromagnetic"}, "notes_on_the_results": {"notes": ["The remaining notes are on the crystal's structure and ground state.", "Another structure of this formula, one from the Materials Project in space group P-1, lies 40 meV per atom below the crystal.", "The electrons with a U may settle in several states, and this is the lowest that a search found in this cell."]}, "run_times": {"this_property": ["Our DFT code, r²SCAN+U single point with density of states (30 atoms, 4×4×4 k-mesh, 504-point k-mesh for the density of states, spin-polarised): 4.2 min on 16 vCPUs (AMD EPYC)."]}}